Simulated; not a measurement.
{"material": "amorphous SiO₂/largely crystalline HfO₂ with an oxide layer of Ga, at 3.6×10¹⁴ cations/cm²", "family": "thinner and thicker dipole layers between amorphous silica and largely crystalline hafnia", "design": {"dopant": "Ga", "codopant": null, "share": 50, "cations": 4}, "added_cations_1e14_per_cm2": {"Ga": 3.63}, "method": "Learned potentials made this structure. NEP89 quenched the two films, and PET-MAD relaxed them, and then, with every mass set to 25 u, melted the middle of the stack at 5000 K, held it at 3200 K for 4.5 ps, cooled it to 1400 K in 9 ps and then to 100 K, and relaxed it. r²SCAN at 500 eV (PAW, Γ point, dipole correction) then relaxed it for up to 12 steps, towards 0.12 eV/Å. Atoms tagged 0 stayed where the potentials put them, and those tagged 2 moved as one body. The undoped stacks' and crystalline oxides' values were calculated beforehand in the DFT code, with the same PAW files. A threshold shift is the vacuum step of a blank, which is the same stack with a layer of HfO₂, less this stack's. The blank's layer has as many cations as this one. What HSE06 adds to the blank is taken from a blank with eight. No cell was tested for whether bonds still join the silica to the hafnia.", "check_against_measurements": "At this dose the method failed its check. With La, Al and Y, mean shifts from the blank were 0.165 V off, where predicting no shift gives 0.166, though the three came out in the measured order. From the stack with no layer, which wasn't the check's zero, they were 0.05 V off. The measured values were interpolated or scaled from other doses, and the other elements and quantities are unchecked at this one. No measured shift was compared for Ga.", "limits": "There is no silicon channel, gate metal or fixed charge, and the layer was put at the interface by hand. The potentials have no explicit long-range electrostatics. PET-MAD's energies favour large dipoles more than r²SCAN's do, so it probably exaggerates differences between layers. The slab's free faces can set its gap. The melt's height is fixed by an assumed volume for each oxide, which the added thickness mostly repeats.", "note": "This is one small glass. Its step scatters from glass to glass by 0.6 to 1.2 V, depending on the layer, so only the mean of many is a prediction. A state's shares are as the DFT code divides it among the atoms, and another division would give other shares.", "zero_of_the_shifts": "The blank only adds HfO₂ to HfO₂, which should shift nothing, yet its vacuum step lies 0.21 ± 0.05 V from that of the stack with no layer, for an unknown cause. So the zero of these shifts is unsure by about that much, and those from the blank were mostly more negative than the measured ones.", "threshold_shift_of_all_cells_V": {"mean": 0.1, "standard_error": 0.074, "cells": 126, "mean_from_the_stack_with_no_layer": 0.311}, "r2SCAN": {"vacuum_step_hafnia_less_silica_eV": -2.49, "slab_gap_eV": 3.316, "highest_filled_state_shares": {"Si": 0.02, "O": 0.96, "Hf": 0.01, "Ga": 0.01}, "lowest_empty_state_shares": {"Si": 0.0, "O": 0.36, "Hf": 0.62, "Ga": 0.02}, "threshold_shift_V": 0.958, "largest_force_left_eV_per_angstrom": 1.062, "dopants": {"Ga": {"effective_coordination_number": 4.01, "oxygen_bond_angstrom": 1.892, "share_of_its_oxygens_on_Si": 0.06, "share_of_its_oxygens_on_Hf": 0.94}}, "Si_O_Si_bridges": 45, "oxygens_on_one_Si": 6, "O_O_bonds": 0}, "structure_from_the_learned_potentials": {"cell_angstrom": [10.5, 10.5, 27.0], "elements": "Si O O Si O O O O O O O O O O Si O O O O Si O Si O Si O O O Si O O Si O Si Si O O O O O Si O O Si Si Si Si Si O O O O O O Si Si O O O Si Si Si Si O O O O O O Si Si O O O O Hf O O Hf Hf O O Hf O O O O O Hf Hf O O Hf Hf O O Hf O O O O O Hf O O O Hf Hf Hf O O Hf O O O Hf O O O O O O O O Hf O Hf Hf Hf Hf O O O O O O O O Hf Hf Hf Hf O O O O Ga O Ga Ga O Ga O O O", "tags": "1001111100110100100000001010110110011001000101000001100100111100111110012212212222211111122211212111212122211212122211221122112121112212122211111111111111", "positions_angstrom": [[5.313, 5.454, 9.816], [6.033, 1.217, 6.12], [3.886, 8.082, 8.436], [2.895, 4.883, 11.583], [0.727, 1.985, 11.35], [10.239, 7.326, 11.162], [9.877, 0.723, 9.55], [6.55, 4.462, 10.172], [4.447, 2.524, 7.846], [1.002, 2.716, 5.083], [2.908, 3.312, 12.01], [7.853, 2.827, 11.633], [8.086, 0.843, 7.806], [1.69, 7.955, 9.681], [3.244, 1.565, 8.376], [6.092, 9.52, 7.652], [1.317, 5.265, 11.511], [9.304, 9.105, 7.855], [6.905, 5.936, 5.848], [1.547, 9.244, 5.687], [5.449, 5.414, 8.099], [9.769, 4.477, 8.316], [0.288, 3.91, 7.216], [2.596, 6.413, 5.81], [6.548, 0.572, 11.686], [10.462, 9.365, 5.408], [7.881, 9.6, 9.957], [6.982, 0.121, 6.822], [3.453, 5.498, 12.968], [6.093, 6.42, 13.774], [2.14, 1.703, 5.698], [9.01, 5.078, 11.283], [5.62, 7.354, 12.506], [4.805, 9.402, 8.623], [7.857, 9.764, 5.754], [8.849, 3.49, 9.221], [3.77, 4.992, 10.199], [8.753, 5.523, 7.626], [1.642, 5.239, 5.212], [2.35, 1.941, 11.392], [5.622, 3.816, 5.947], [9.032, 7.354, 5.791], [8.516, 5.862, 6.062], [7.729, 1.422, 12.364], [4.952, 2.414, 6.296], [10.328, 0.67, 11.1], [9.152, 8.893, 6.219], [4.192, 6.049, 5.79], [2.104, 0.169, 5.146], [2.278, 7.878, 5.105], [9.487, 4.816, 5.2], [2.878, 1.828, 9.887], [0.679, 9.839, 11.21], [5.515, 5.344, 6.463], [2.284, 7.912, 8.187], [5.27, 9.468, 10.15], [2.138, 6.531, 7.365], [2.01, 1.713, 7.334], [8.795, 10.297, 8.829], [1.055, 8.287, 11.158], [10.42, 5.757, 10.844], [8.039, 3.989, 10.562], [3.814, 0.082, 8.214], [1.738, 9.137, 7.29], [0.169, 5.383, 9.295], [9.133, 0.631, 12.179], [5.485, 6.626, 10.977], [2.814, 0.85, 12.46], [6.636, 9.613, 11.001], [0.465, 4.179, 5.625], [3.65, 2.209, 5.348], [4.372, 8.206, 13.083], [7.401, 10.09, 21.85], [2.153, 3.079, 21.868], [7.872, 8.385, 17.552], [2.153, 10.084, 21.856], [4.596, 6.576, 21.917], [5.11, 9.829, 16.45], [6.026, 3.079, 20.376], [9.84, 3.083, 21.914], [7.4, 3.086, 21.844], [0.78, 10.084, 20.384], [9.842, 6.586, 21.908], [1.03, 2.882, 18.294], [1.222, 6.412, 18.283], [7.055, 9.458, 15.744], [1.258, 3.169, 14.507], [0.21, 3.125, 16.376], [8.042, 5.032, 17.578], [2.153, 6.586, 21.866], [4.597, 3.074, 21.912], [0.782, 3.085, 20.393], [2.982, 5.074, 17.95], [9.647, 8.332, 16.262], [10.166, 4.834, 20.098], [2.745, 8.411, 14.217], [2.189, 8.332, 19.904], [3.618, 10.071, 17.913], [0.924, 10.404, 18.313], [3.846, 2.844, 14.975], [7.437, 8.333, 19.899], [0.336, 10.039, 16.38], [10.164, 8.335, 20.092], [1.898, 8.032, 12.476], [2.192, 4.836, 19.911], [8.695, 8.334, 21.481], [3.445, 1.326, 21.489], [2.598, 1.361, 17.973], [6.853, 6.692, 16.773], [7.439, 4.842, 19.895], [2.528, 1.295, 14.368], [4.596, 10.076, 21.914], [8.773, 10.384, 17.606], [9.842, 10.084, 21.907], [8.692, 1.334, 21.478], [7.436, 1.335, 19.892], [3.84, 10.462, 15.018], [8.872, 6.739, 18.24], [10.165, 1.337, 20.094], [4.909, 1.327, 20.093], [1.313, 10.006, 14.562], [6.377, 3.989, 17.305], [4.914, 4.83, 20.102], [3.445, 8.326, 21.49], [3.898, 6.76, 18.313], [2.71, 4.635, 14.619], [8.692, 4.834, 21.481], [7.71, 0.824, 15.67], [6.027, 10.08, 20.382], [1.707, 8.451, 16.684], [5.951, 1.39, 16.44], [6.228, 9.594, 18.215], [2.189, 1.339, 19.904], [4.913, 8.328, 20.099], [7.429, 1.587, 13.929], [7.402, 6.585, 21.86], [1.667, 4.701, 16.485], [0.783, 6.585, 20.39], [6.032, 6.58, 20.387], [3.448, 4.827, 21.494], [0.441, 6.689, 16.467], [1.763, 6.625, 14.882], [4.221, 5.167, 16.02], [9.603, 4.972, 16.233], [4.39, 8.042, 15.826], [2.894, 8.292, 18.088], [9.686, 1.359, 15.783], [5.466, 6.554, 15.499], [8.842, 1.415, 18.531], [1.631, 1.385, 16.291], [5.041, 3.122, 16.407], [8.931, 3.031, 17.789], [3.772, 3.056, 17.877], [6.781, 8.466, 12.113]]}, "structure_after_r2SCAN": {"cell_angstrom": [10.5, 10.5, 27.0], "elements": "Si O O Si O O O O O O O O O O Si O O O O Si O Si O Si O O O Si O O Si O Si Si O O O O O Si O O Si Si Si Si Si O O O O O O Si Si O O O Si Si Si Si O O O O O O Si Si O O O O Hf O O Hf Hf O O Hf O O O O O Hf Hf O O Hf Hf O O Hf O O O O O Hf O O O Hf Hf Hf O O Hf O O O Hf O O O O O O O O Hf O Hf Hf Hf Hf O O O O O O O O Hf Hf Hf Hf O O O O Ga O Ga Ga O Ga O O O", "tags": "1001111100110100100000001010110110011001000101000001100100111100111110012212212222211111122211212111212122211212122211221122112121112212122211111111111111", "positions_angstrom": [[5.425, 5.276, 9.744], [6.033, 1.217, 6.12], [3.886, 8.082, 8.436], [3.032, 4.715, 11.468], [0.936, 1.658, 11.522], [10.36, 7.051, 11.356], [10.085, 0.481, 9.629], [6.628, 4.248, 10.121], [4.447, 2.524, 7.846], [1.002, 2.716, 5.083], [3.119, 3.155, 12.05], [7.875, 2.536, 11.532], [8.086, 0.843, 7.806], [1.518, 7.954, 9.577], [3.244, 1.565, 8.376], [6.092, 9.52, 7.652], [1.424, 4.906, 11.427], [9.304, 9.105, 7.855], [6.905, 5.936, 5.848], [1.547, 9.244, 5.687], [5.449, 5.414, 8.099], [9.769, 4.477, 8.316], [0.288, 3.91, 7.216], [2.596, 6.413, 5.81], [6.578, 0.308, 11.949], [10.462, 9.365, 5.408], [7.885, 9.715, 9.946], [6.982, 0.121, 6.822], [3.773, 5.359, 12.761], [6.583, 5.983, 13.427], [2.14, 1.703, 5.698], [9.103, 4.785, 11.336], [6.018, 7.048, 12.333], [4.805, 9.402, 8.623], [7.857, 9.764, 5.754], [8.924, 3.381, 9.17], [3.886, 4.802, 10.108], [8.753, 5.523, 7.626], [1.642, 5.239, 5.212], [2.542, 1.743, 11.413], [5.622, 3.816, 5.947], [9.032, 7.354, 5.791], [8.516, 5.862, 6.062], [7.813, 1.222, 12.423], [4.952, 2.414, 6.296], [10.472, 0.404, 11.207], [9.152, 8.893, 6.219], [4.192, 6.049, 5.79], [2.104, 0.169, 5.146], [2.278, 7.878, 5.105], [9.487, 4.816, 5.2], [2.849, 1.911, 9.86], [0.739, 9.539, 11.563], [5.515, 5.344, 6.463], [2.284, 7.912, 8.187], [5.306, 9.422, 10.157], [2.138, 6.531, 7.365], [2.01, 1.713, 7.334], [8.852, 10.314, 8.821], [1.136, 8.034, 11.144], [10.495, 5.51, 10.907], [8.109, 3.763, 10.536], [3.814, 0.082, 8.214], [1.738, 9.137, 7.29], [0.155, 5.361, 9.317], [9.209, 0.414, 12.215], [5.662, 6.484, 10.807], [3.31, 0.562, 12.132], [6.688, 9.502, 10.994], [0.465, 4.179, 5.625], [3.65, 2.209, 5.348], [4.813, 7.877, 13.048], [8.376, 9.084, 21.403], [3.128, 2.073, 21.421], [8.772, 7.483, 17.092], [3.128, 9.077, 21.409], [5.571, 5.57, 21.47], [6.041, 9.06, 16.238], [7.0, 2.073, 19.929], [10.815, 2.076, 21.467], [8.375, 2.08, 21.397], [1.755, 9.078, 19.937], [10.817, 5.58, 21.461], [1.856, 1.877, 17.889], [2.123, 5.414, 17.88], [7.886, 8.739, 15.307], [2.05, 2.17, 14.158], [1.03, 2.175, 15.986], [8.813, 4.05, 17.059], [3.128, 5.58, 21.419], [5.571, 2.068, 21.465], [1.757, 2.079, 19.946], [3.86, 4.123, 17.452], [10.454, 7.453, 15.817], [11.14, 3.827, 19.651], [3.101, 7.28, 13.812], [3.164, 7.325, 19.457], [4.546, 9.091, 17.738], [1.854, 9.413, 17.863], [4.691, 2.227, 14.437], [8.412, 7.327, 19.452], [1.18, 9.113, 16.007], [11.139, 7.329, 19.645], [2.329, 7.464, 12.052], [3.167, 3.83, 19.464], [9.67, 7.328, 21.034], [4.42, 0.32, 21.042], [3.554, 0.356, 17.482], [7.644, 5.927, 16.363], [8.414, 3.835, 19.448], [3.345, 0.523, 14.094], [5.571, 9.07, 21.467], [9.731, 9.462, 17.174], [10.817, 9.078, 21.46], [9.667, 0.328, 21.031], [8.411, 0.328, 19.445], [4.776, 10.393, 15.444], [9.812, 5.758, 17.642], [11.139, 0.331, 19.647], [5.884, 0.321, 19.646], [2.314, 9.128, 14.247], [7.136, 3.307, 16.416], [5.889, 3.824, 19.654], [4.42, 7.32, 21.043], [4.83, 5.74, 17.957], [3.354, 3.845, 14.199], [9.667, 3.827, 21.034], [8.57, 0.1, 15.295], [7.001, 9.074, 19.935], [2.507, 7.416, 16.224], [7.037, 0.568, 16.479], [7.217, 8.69, 17.859], [3.164, 0.332, 19.457], [5.888, 7.321, 19.652], [7.729, 1.42, 14.018], [8.377, 5.579, 21.413], [2.433, 3.71, 16.075], [1.758, 5.578, 19.942], [7.006, 5.574, 19.94], [4.423, 3.821, 21.047], [1.06, 5.719, 16.223], [2.01, 5.585, 14.433], [4.745, 4.632, 15.526], [10.355, 3.966, 15.787], [5.124, 7.355, 15.698], [3.923, 7.283, 17.483], [10.526, 0.411, 15.251], [6.141, 5.845, 15.209], [9.795, 0.459, 18.131], [2.363, 0.486, 15.932], [5.948, 2.022, 15.828], [9.641, 2.025, 17.278], [4.664, 2.12, 17.324], [7.074, 8.23, 11.911]]}, "run_times": ["melt and quench of 2 cells with the learned potential PET-MAD, 64 runs (154 atoms): 1,950 to 4,652 s each on 4 vCPUs (AMD EPYC, Intel Xeon).", "r²SCAN relaxation, 128 runs (154 atoms): 86 to 663 s each on 16 vCPUs (AMD EPYC, Intel Xeon).", "HSE06 single point, 4 runs (154 atoms): 330 to 685 s each on 16 vCPUs (AMD EPYC, Intel Xeon)."]}